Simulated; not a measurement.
{"formula": "Bi10O12(SeO4)3", "space_group": "C2", "property": "point defect", "of": {"defect": "interstitial O"}, "method": {"name": "DD-RSH-CAM supercell at one k-point, with the atoms held where r²SCAN left them after a search in PBEsol, and corrected for its size", "program": "VASP 6.6.1, with our DFT code for the band gap and the permittivities, and pydefect 0.10.1 for the correction"}, "notes": ["Charges from +2 to −2 were calculated, in a supercell of 74 atoms whose images lie 10.2 Å apart. There, at one mean-value k-point, away from Γ, VASP relaxed 18 defect structures with PBEsol, and then, with r²SCAN, the best at each charge that the defect held. A relaxation stops, often at its first step in the second functional, once it is predicted to gain under 4 meV more in the first or 8 meV in the second, and that gain is counted. One that runs out of steps may have up to 50 meV left. The size correction (after Kumagai and Oba) uses a static permittivity of 20 to 44 by axis.", "VASP then ran DD-RSH-CAM on six of the defect's structures and on the perfect cell, with the atoms held. Those are the states that were stable in r²SCAN or might become so, and the hybrid hasn't tested any other charge. The valence-band top is the perfect cell's highest level, moved by r²SCAN's step from its k-point to the true top, and the gap of 4.8 eV is DD-RSH-CAM's by our DFT code. These values leave out spin–orbit coupling, which narrows the ground state's gap by 0.28 eV. DD-RSH-CAM's share of exact exchange falls from 100% at short range to 21% at long range, which is the inverse of the crystal's electronic permittivity, and is half way between at 0.4 Å.", "Each charge's spin was chosen at a k-point that splits degenerate levels, and in PBEsol unless another came close there, so a higher one may be the true one. Only its likeliest places were calculated, so a lower one may have been missed. Only the nearest neighbours are listed, so longer bonds may be left out.", "In our tests on nine oxides of Zn, Cd or main-group metals, DD-RSH-CAM's gap was always wider than the measured one, by 0.7 eV on average. So this gap may be too wide, and levels may lie nearer one edge or both than is given.", "The remaining notes are on the crystal's structure and ground state.", "With spin–orbit coupling a gap in r²SCAN is usually too narrow, so it needn't be nearer the real one than the gap without."], "caution": "Some of these results are doubtful; see the notes after them.", "structure": {"cell": {"a": 23.791, "b": 5.706, "c": 8.502, "beta": 97}, "sites": [["Bi", "4c", 0.0347, 0, 0.3156], ["Bi", "4c", 0.077, 0.4985, 0.5877], ["Bi", "4c", 0.1463, 0.4959, 0.2398], ["Bi", "4c", 0.1933, 0.9236, 0.5443], ["Bi", "4c", 0.2412, 0.4961, 0.8152], ["Se", "2a", 0, 0.4875, 0], ["Se", "4c", 0.1304, 0.9728, 0.9177], ["O", "2b", 0, 0.2064, 0.5], ["O", "2b", 0, 0.7231, 0.5], ["O", "4c", 0.0201, 0.3278, 0.8553], ["O", "4c", 0.0526, 0.6543, 0.079], ["O", "4c", 0.0798, 0.9031, 0.7759], ["O", "4c", 0.1007, 0.274, 0.3942], ["O", "4c", 0.1077, 0.7578, 0.4154], ["O", "4c", 0.1127, 0.0972, 0.0794], ["O", "4c", 0.1686, 0.7366, 0.9735], ["O", "4c", 0.1739, 0.1518, 0.8371], ["O", "4c", 0.1771, 0.5726, 0.6336], ["O", "4c", 0.2207, 0.7593, 0.3395], ["O", "4c", 0.2235, 0.2758, 0.3129]], "relaxed_in": "r²SCAN", "starting_structure": "a guess, made by putting other elements into another crystal's structure, and relaxing or resizing it with learned potentials"}, "values": {"host_band_gap_eV": 4.82, "stable_charges": null, "transition_levels": [{"charges": "+2/+1", "above_valence_band_eV": null, "below_conduction_band_eV": null}, {"charges": "+1/0", "above_valence_band_eV": 1.72, "below_conduction_band_eV": 3.1}, {"charges": "0/-2", "above_valence_band_eV": 2.3, "below_conduction_band_eV": 2.52}]}, "ground_state": {"method": "r²SCAN", "program": "our DFT code", "energy_above_hull_meV_per_atom": 0, "magnetic_order": "none"}, "notes_on_the_results": {"notes": ["The study in r²SCAN has these doubts. At a charge of +2, but for the move of the valence-band top to HSE06's, holes are bound hardly more deeply than in the perfect crystal, if at all, and may lie on the host. So that charge isn't counted. Whether a charge more positive than +1 is stable isn't known, since that turns on an energy that this method can't give. The hybrid ran only on its structures, so a level beside a charge of +2 isn't settled here either.", "As the Fermi level rises through the gap, the defect's charge seems to go from +2 to +1, then 0, then −2. (+2/+1) isn't settled, and came out 0.27 eV above the valence-band top and 4.55 eV below the conduction-band bottom. (+1/0) lies 1.72 eV above the valence-band top and 3.10 eV below the conduction-band bottom. (0/−2) lies 2.30 eV above the valence-band top and 2.52 eV below the conduction-band bottom. It takes more than one electron at once (negative U), and there the charge −1 lies 0.45 eV higher.", "Counting from the valence-band top, the study from r²SCAN's energies, in HSE06's gap of 3.9 eV, has (+2/+1) at 0.33 eV; (+1/0) at 0.95 eV; (0/−2) at 1.48 eV. That puts (+2/+1) 3.58 eV, (+1/0) 2.96 eV and (0/−2) 2.43 eV below HSE06's conduction-band bottom. Not all of that study's levels are settled.", "At a charge of −2, it has 3 Bi at 2.20 to 2.35 Å and 1 O at 2.62 Å, and one O atom has moved 0.7 Å away from it. At a charge of 0, it has 1 O at 1.49 Å. At a charge of +1, with one unpaired electron and 92% of the atoms' spin on two O, it has 1 O at 1.37 Å. At a charge of +2, it has 1 O at 1.40 Å, and 3 O atoms have moved 0.6 to 0.7 Å off their sites.", "At a charge of +1, DD-RSH-CAM leaves a force of 2.9 eV/Å, net of any in the perfect cell, on an atom, so that state might gain up to some tenths of an eV by relaxing.", "That near the valence-band top, and at so high a charge, (+2/+1) may not lie in the gap at all, given the error of the correction for the cell's size.", "In r²SCAN another spin lay about as low at a charge of +2. The hybrid wasn't run with that spin, so such a charge may be more stable than it seems here.", "The remaining notes are on the crystal's structure and ground state.", "The ground state's band edges weren't searched for again with spin–orbit coupling, so its gap with that may be too wide.", "Without spin–orbit coupling, a wide gap in r²SCAN of an oxide of Bi is typically within about 10% of the measured edge of absorption."], "on_the_method": {"known_error": "This sort of defect wasn't checked systematically, but donors' levels deeper than 0.1 eV were 0.4 eV from measured ones on average, and anion vacancies' 0.2 eV."}}, "run_times": {"this_property": ["Our DFT code, r²SCAN DFPT permittivity and Born charges with their ground state (37 atoms, 25 k-points, further k-points of its own for the field's response): 78 s on 16 vCPUs (Intel Xeon).", "Our DFT code, RPA@r²SCAN dielectric matrix at one q-point with its ground state (37 atoms, 3 k-points, 2,390 empty bands, 100 eV screening cutoff): 7.1 min on 16 vCPUs (Intel Xeon).", "Our DFT code, DD-RSH-CAM single point (37 atoms, 15 k-points): 5.3 min on 16 vCPUs (Intel Xeon).", "Our DFT code, DD-RSH-CAM's screened stand-in single point with band energies (37 atoms, 15 k-points, bands at 6 k-points): 13 min on 16 vCPUs (Intel Xeon).", "Our DFT code, r²SCAN single point, 2 runs (37 atoms): 15 s (25 k-points) and 37 s (80 k-points) on 16 vCPUs (AMD EPYC).", "Our DFT code, HSE06 single point with band energies (37 atoms, 15 k-points, bands at 6 k-points): 19 min on 16 vCPUs (Intel Xeon).", "Our DFT code, r²SCAN single point with band energies (37 atoms, 36 k-points, bands at 4 k-points): 30 s on 16 vCPUs (Intel Xeon).", "Our DFT code, r²SCAN DFPT Γ-point phonons, permittivity and Born charges with their ground state (37 atoms, 25 k-points, further k-points of its own for the field's response): 4.6 min on 16 vCPUs (AMD EPYC).", "Our DFT code, r²SCAN DFPT Γ-point phonons with their ground state (37 atoms, 80 k-points): 14 min on 16 vCPUs (AMD EPYC).", "pydefect, finite-size charge corrections, 30 runs: 2 to 6 s each on 4 vCPUs, summing to 74 s.", "Its runs, timed or not, include those on the perfect crystal, and the semilocal search for the defect's structures."]}}